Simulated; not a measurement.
{"formula": "Ba2YGeSe5", "space_group": "Cmc2_1", "property": "plasma frequency and Fermi velocity", "method": {"name": "r²SCAN+rVV10", "program": "The DFT code and BoltzTraP2 26.3.1", "known_error": "In our tests on 28 metals, its plasma frequencies missed the measured ones by 13% in the median and were mostly too high, most of all in the magnets Fe and FeSn, at 1.7 and 2.6 times the measured."}, "notes": ["BoltzTraP2 interpolated the bands from 513 irreducible k-points. The sums over the Fermi surface are at 300 K, without spin–orbit coupling. The plasma frequency is Drude's, unscreened. All electrons are taken to have one mean free path λ, which isn't calculated. Correlations that make electrons heavier are left out."], "caution": "Some of these results are doubtful; see the notes after them.", "values": {"plasma_frequency_eV": 2.17, "rms_fermi_velocity_1e5_m_per_s": 11.0, "resistivity_times_mean_free_path_1e-16_ohm_m2": 115, "lowest_plasma_frequency_eV": 0.1, "highest_plasma_frequency_eV": 3.75, "resistivity_times_mean_free_path_along_best_axis_1e-16_ohm_m2": 38.4, "resistivity_times_mean_free_path_along_worst_axis_1e-16_ohm_m2": null}, "structure": {"cell": {"a": 4.461, "b": 18.39, "c": 12.926}, "sites": [["Ba", "4a", 0, 0.1202, 0], ["Ba", "4a", 0, 0.1256, 0.3593], ["Y", "4a", 0, 0.2033, 0.6617], ["Ge", "4a", 0, 0.4453, 0.2525], ["Se", "4a", 0, 0.0407, 0.671], ["Se", "4a", 0, 0.3001, 0.0223], ["Se", "4a", 0, 0.3157, 0.3137], ["Se", "4a", 0, 0.3516, 0.6787], ["Se", "4a", 0, 0.5014, 0.4189]], "relaxed_in": "r²SCAN+rVV10", "starting_structure": "a calculated one from the Alexandria database"}, "ground_state": {"method": "r²SCAN+rVV10", "program": "dft", "energy_above_hull_meV_per_atom": 40, "magnetic_order": "none"}, "notes_on_the_results": {"notes": ["The plasma frequency is 3.75 eV along a, 0.18 along c and 0.10 along b, with a root mean square of 2.17. On their own k-mesh, these sums have 0.044 states per eV and atom at the Fermi level.", "The resistivity times λ is 38.4 × 10⁻¹⁶ Ω m² along a, 15000 along c and 56000 along b, with a harmonic mean of 115. A product of over 999 isn't given as a value, since it is only rough, and the k-mesh's noise can make it far too low.", "A plasma frequency under 0.2 eV may be mostly the k-mesh's noise.", "Its free electrons move almost only along one direction. Such a metal often opens a gap by a Peierls distortion, which needs a larger cell or less symmetry than the relaxation allows."]}, "run_times": {"this_property": ["r²SCAN+rVV10 single point with band energies, 7 runs (18 atoms, 120 k-points): from 25 s (bands at 34 k-points) to 2.6 min (bands at 320 k-points) on 16 vCPUs (AMD EPYC), summing to 12 min.", "BoltzTraP2, band interpolation and Boltzmann transport, 4 runs (18 atoms, 2 bands): from 2 s (34 irreducible k-points) to 2 s (513 irreducible k-points) on 4 vCPUs (AMD EPYC), summing to 8 s.", "Together these used 3.2 vCPU-hours."]}}